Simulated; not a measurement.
{"formula": "CaSiO3", "space_group": "P-1", "property": "band gap", "method": {"name": "HSE06, without phonons or spin–orbit coupling, but for the values that name the coupling", "program": "dft"}, "notes": ["Coordinates of k are in the reciprocal axes of the conventional cell."], "structure": {"cell": {"a": 7.075, "b": 7.319, "c": 7.926, "alpha": 103.42, "beta": 95.33, "gamma": 90.06}, "sites": [["Ca", "2i", 0.029, 0.2509, 0.0054], ["Ca", "2i", 0.2601, 0.9235, 0.6994], ["Ca", "2i", 0.2633, 0.4295, 0.7041], ["Si", "2i", 0.2302, 0.5461, 0.3152], ["Si", "2i", 0.2307, 0.112, 0.315], ["Si", "2i", 0.4434, 0.7764, 0.1032], ["O", "2i", 0.0346, 0.5634, 0.1983], ["O", "2i", 0.0357, 0.036, 0.1963], ["O", "2i", 0.2346, 0.1269, 0.5184], ["O", "2i", 0.2358, 0.6326, 0.5199], ["O", "2i", 0.2724, 0.3207, 0.2798], ["O", "2i", 0.2998, 0.7312, 0.9289], ["O", "2i", 0.3299, 0.2265, 0.902], ["O", "2i", 0.4063, 0.6292, 0.2296], ["O", "2i", 0.4074, 0.9877, 0.2276]], "relaxed_in": "r²SCAN", "starting_structure": "a measured one from the Crystallography Open Database"}, "values": {"band_gap_eV": 6.66, "gap_type": "indirect", "valence_top_at": "zone-boundary point k = (0.5, 0.5, −0.5)", "conduction_bottom_at": "Γ", "least_direct_gap_eV": 6.83, "least_direct_gap_at": "Γ", "band_gap_with_spin_orbit_eV": 6.66}, "ground_state": {"method": "r²SCAN", "program": "dft", "energy_above_hull_meV_per_atom": 0, "band_gap_eV": 5.57, "magnetic_order": "none"}, "notes_on_the_results": {"notes": ["Spin–orbit coupling doesn't change the gap in r²SCAN on this structure, and so is taken not to change HSE06's."], "on_the_method": {"known_error": "In our tests on 19 crystals other than halides to which it gave over 6 eV, HSE06 missed the measured gap, mostly an edge of absorption, by 0.65 eV on average, and was usually too narrow."}}, "run_times": {"this_property": ["HSE06 single point with band energies (30 atoms, 18 k-points, bands at 1 k-point): 1.9 min on 16 vCPUs (AMD EPYC).", "r²SCAN+SOC single point with band energies (30 atoms, 24 k-points, with a search for the band edges): 27 min on 16 vCPUs (AMD EPYC).", "Together these used 7.8 vCPU-hours.", "Of these, the runs added for a study of the band edges with spin–orbit coupling used 7.3 vCPU-hours."]}}